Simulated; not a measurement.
{"material": "amorphous SiO₂/largely crystalline HfO₂ with an oxide layer of 50% Gd and 50% Ta", "family": "dipole layers between amorphous silica and largely crystalline hafnia", "design": {"dopant": "Gd", "codopant": "Ta", "share": 50}, "added_cations_1e14_per_cm2": {"Gd": 3.63, "Ta": 3.63}, "method": "Learned potentials made this structure. NEP89 quenched the two films, and PET-MAD relaxed them, and then, with every mass set to 25 u, melted the middle of the stack at 5000 K, held it at 3200 K for 4.5 ps, cooled it to 1400 K in 9 ps and then to 100 K, and relaxed it. r²SCAN in VASP at 420 eV (PAW, Γ point, dipole correction) then relaxed it for up to 12 steps, towards 0.12 eV/Å. Atoms tagged 0 stayed where the potentials put them, and those tagged 2 moved as one body. A threshold shift is the vacuum step of a blank, which is the same stack with a layer of HfO₂, less this stack's. The learned potential is poor for open 4f shells, so it melted Y in place of Gd, and only the DFT relaxation tells the two apart. There Gd is trivalent, with its 4f electrons held in the core, so their levels are left out of the gap. Our DFT code has no PAW file of Eu, Gd or Yb with 4f in the core, so VASP calculated these cells. The undoped ones are our DFT code's.", "check_against_measurements": "This method missed its check: for six elements, differences between mean shifts were 0.32 V off, where 0.25 was allowed and predicting no change gives 0.44. That supports a large change's direction, and not its size. The other quantities are unchecked. Measured with Gd alone, in other stacks: about −0.35 V from a cap of unknown dose, though +0.11 V without the gate's silicon overlayer (Caraveo-Frescas et al., Applied Physics Letters, 2012).", "limits": "There is no silicon channel, gate metal or fixed charge, and the layer was put at the interface by hand. The potentials have no explicit long-range electrostatics. PET-MAD's energies favour large dipoles more than r²SCAN's do, so it probably exaggerates differences between layers. The slab's free faces can set its gap. The melt's height is fixed by an assumed volume for each oxide, which the added thickness mostly repeats.", "note": "This is one small glass. Its step scatters from glass to glass by 0.6 to 1.2 V, depending on the layer, so only the mean of many is a prediction. A state's shares are of its weight inside VASP's PAW spheres, and another division would give other shares.", "zero_of_the_shifts": "The blank only adds HfO₂ to HfO₂, which should shift nothing, yet its vacuum step lies 0.26 ± 0.05 V from that of the stack with no layer, for an unknown cause. So the zero of these shifts is unsure by about that much, and those from the blank were mostly more negative than the measured ones. This layer's mean shift is negative from the blank and positive from the stack with no layer, so the calculation doesn't show which way it moves a threshold.", "threshold_shift_of_all_cells_V": {"mean": -0.164, "standard_error": 0.07, "cells": 128, "mean_from_the_stack_with_no_layer": 0.1}, "r2SCAN": {"vacuum_step_hafnia_less_silica_eV": -0.975, "slab_gap_eV": 4.123, "highest_filled_state_shares": {"O": 0.95, "Si": 0.0, "Hf": 0.05, "Ta": 0.0, "Gd": 0.0}, "lowest_empty_state_shares": {"O": 0.14, "Si": 0.01, "Hf": 0.05, "Ta": 0.74, "Gd": 0.05}, "threshold_shift_V": -0.643, "largest_force_left_eV_per_angstrom": 0.049, "dopants": {"Gd": {"effective_coordination_number": 5.12, "oxygen_bond_angstrom": 2.287, "share_of_its_oxygens_on_Si": 0.13, "share_of_its_oxygens_on_Hf": 0.67}, "Ta": {"effective_coordination_number": 5.18, "oxygen_bond_angstrom": 1.958, "share_of_its_oxygens_on_Si": 0.41, "share_of_its_oxygens_on_Hf": 0.24}}, "Si_O_Si_bridges": 44, "oxygens_on_one_Si": 8, "O_O_bonds": 0}, "structure_from_the_learned_potentials": {"cell_angstrom": [10.5, 10.5, 29.0], "elements": "O O O O Si O Si O O O O O Si O O Si Si Si O Si Si O O O Si O Si O O Si O O O Si O O O O O Si Si O O Si O O O O O Si Si O O O O O O Si Si O Si O O O Si Si O O Si O O Si O O Hf Hf O O O O O O O O O Hf Hf O Hf O Hf Hf Hf Hf O O Hf O Hf O O O O O O O O Hf Hf O Hf Hf Hf O O O Hf O O O O O O Hf O Hf O O O O O O Hf Hf O O O Hf O O O O Hf Hf O O O O O Ta Gd O Ta O O Gd O O O O O O Gd O Gd Ta Ta O", "tags": "101100001101111010111001000011101101111100010001011101000000111001010010112112121122211212111222212212111212222211222221211211111212212111122212111111111111111111111111", "positions_angstrom": [[6.892, 6.645, 11.555], [8.443, 6.073, 7.601], [5.761, 3.779, 11.492], [4.546, 7.5, 10.395], [9.724, 2.888, 8.082], [2.887, 0.908, 7.787], [4.263, 3.494, 6.754], [10.034, 6.24, 5.591], [0.488, 9.305, 10.056], [0.438, 9.462, 12.842], [4.219, 4.968, 6.088], [9.613, 6.342, 10.082], [3.409, 1.832, 9.02], [3.865, 5.072, 10.136], [1.144, 4.661, 10.79], [7.697, 0.242, 5.612], [10.102, 9.602, 11.446], [8.454, 5.959, 5.968], [6.754, 2.089, 9.791], [1.771, 3.253, 11.222], [4.326, 4.535, 11.596], [3.634, 6.554, 7.949], [2.22, 6.694, 5.785], [8.864, 8.596, 11.473], [1.938, 1.7, 6.7], [7.77, 4.581, 5.378], [6.352, 8.117, 5.872], [4.83, 7.526, 5.727], [7.534, 4.644, 9.631], [6.011, 0.714, 10.23], [8.393, 3.066, 11.554], [3.028, 2.708, 5.998], [8.896, 8.758, 8.672], [8.835, 5.402, 9.0], [8.655, 2.882, 6.895], [9.505, 2.004, 9.424], [4.564, 5.873, 12.506], [2.242, 2.271, 10.035], [2.56, 0.209, 18.097], [9.591, 2.063, 11.06], [7.491, 9.409, 8.255], [9.236, 10.458, 5.168], [0.541, 7.594, 7.686], [0.129, 9.214, 14.434], [6.641, 9.567, 5.14], [3.904, 3.24, 8.347], [10.012, 4.357, 8.717], [6.662, 9.929, 9.524], [6.643, 8.289, 7.454], [3.474, 6.548, 9.577], [7.093, 3.429, 10.634], [5.307, 8.367, 12.852], [7.672, 0.173, 7.246], [10.44, 7.639, 14.9], [0.144, 10.117, 7.453], [0.609, 8.67, 5.285], [5.844, 3.1, 6.584], [0.024, 8.908, 8.534], [0.727, 7.261, 6.085], [7.322, 1.73, 5.06], [0.663, 6.186, 10.785], [9.371, 0.537, 11.468], [1.935, 6.916, 10.036], [1.306, 0.767, 5.528], [0.179, 10.134, 5.823], [5.349, 7.15, 11.795], [0.671, 2.4, 7.501], [8.821, 5.555, 13.759], [3.73, 6.478, 6.352], [7.495, 7.1, 5.326], [4.472, 0.931, 9.809], [7.357, 3.101, 5.966], [6.913, 5.71, 15.798], [3.538, 5.868, 16.434], [7.392, 7.091, 23.512], [1.202, 3.552, 19.8], [2.668, 7.151, 18.441], [8.54, 1.841, 23.94], [7.738, 3.662, 18.106], [8.866, 3.593, 22.127], [7.544, 1.766, 19.81], [1.437, 9.549, 15.321], [3.29, 5.338, 23.938], [0.892, 3.588, 21.934], [0.853, 8.841, 23.893], [1.1, 0.159, 19.779], [9.01, 1.807, 18.416], [8.541, 8.839, 23.94], [6.421, 3.608, 19.835], [6.14, 3.593, 21.927], [3.786, 8.919, 18.673], [3.832, 1.901, 18.538], [1.187, 7.168, 19.857], [7.392, 3.591, 23.514], [3.296, 8.845, 23.936], [6.099, 8.843, 23.881], [4.732, 8.843, 22.407], [10.24, 1.797, 20.279], [9.983, 8.842, 22.418], [3.295, 1.842, 23.936], [4.49, 1.895, 16.538], [3.611, 3.591, 22.119], [7.679, 10.279, 17.952], [5.258, 7.172, 18.234], [2.289, 8.98, 20.06], [3.616, 7.092, 22.127], [2.29, 1.823, 20.025], [4.731, 1.843, 22.406], [7.395, 0.09, 23.513], [0.851, 1.843, 23.895], [9.983, 1.842, 22.419], [2.145, 3.59, 23.517], [6.442, 0.008, 19.81], [7.575, 8.837, 20.034], [8.864, 7.094, 22.122], [6.095, 5.342, 23.884], [2.145, 7.091, 23.518], [6.142, 7.09, 21.925], [0.894, 7.094, 21.933], [5.011, 5.356, 20.21], [3.615, 0.094, 22.12], [9.639, 5.607, 16.594], [3.624, 8.665, 16.562], [2.15, 0.091, 23.518], [8.056, 6.948, 18.487], [6.507, 7.017, 19.852], [10.29, 3.428, 18.329], [10.201, 0.112, 18.27], [5.027, 1.927, 20.234], [0.847, 5.346, 23.885], [4.066, 0.315, 13.85], [8.537, 5.344, 23.936], [4.729, 5.341, 22.409], [3.704, 5.328, 18.48], [6.099, 1.844, 23.88], [5.051, 8.787, 20.298], [10.274, 5.426, 20.151], [9.048, 5.183, 18.53], [10.247, 8.827, 20.276], [8.868, 0.091, 22.127], [0.894, 0.09, 21.938], [6.143, 0.091, 21.927], [9.024, 8.751, 18.52], [9.979, 5.345, 22.412], [2.259, 5.328, 19.999], [6.902, 0.868, 14.441], [0.155, 6.727, 12.2], [7.572, 5.222, 20.127], [9.392, 10.194, 14.894], [8.605, 6.571, 15.362], [5.264, 7.195, 16.038], [3.113, 3.576, 12.129], [8.62, 6.941, 12.375], [0.477, 2.481, 11.822], [6.095, 0.434, 11.813], [3.226, 0.164, 15.856], [2.635, 3.581, 18.255], [5.044, 0.052, 18.415], [5.197, 3.728, 18.205], [0.202, 7.534, 18.094], [6.088, 9.284, 15.356], [8.344, 8.386, 16.423], [6.356, 3.135, 16.37], [8.049, 1.678, 16.524], [1.698, 7.386, 16.386], [7.766, 10.278, 15.877], [5.701, 10.178, 13.51], [8.002, 7.894, 13.838]]}, "structure_after_r2SCAN": {"cell_angstrom": [10.5, 10.5, 29.0], "elements": "O O O O Si O Si O O O O O Si O O Si Si Si O Si Si O O O Si O Si O O Si O O O Si O O O O O Si Si O O Si O O O O O Si Si O O O O O O Si Si O Si O O O Si Si O O Si O O Si O O Hf Hf O O O O O O O O O Hf Hf O Hf O Hf Hf Hf Hf O O Hf O Hf O O O O O O O O Hf Hf O Hf Hf Hf O O O Hf O O O O O O Hf O Hf O O O O O O Hf Hf O O O Hf O O O O Hf Hf O O O O O Ta Gd O Ta O O Gd O O O O O O Gd O Gd Ta Ta O", "tags": "101100001101111010111001000011101101111100010001011101000000111001010010112112121122211212111222212212111212222211222221211211111212212111122212111111111111111111111111", "positions_angstrom": [[6.884, 6.67, 11.561], [8.443, 6.073, 7.601], [5.758, 3.788, 11.5], [4.555, 7.517, 10.408], [9.724, 2.888, 8.082], [2.887, 0.908, 7.787], [4.263, 3.494, 6.754], [10.034, 6.24, 5.591], [0.505, 9.324, 10.038], [0.508, 9.513, 12.79], [4.219, 4.968, 6.088], [9.639, 6.368, 10.051], [3.399, 1.838, 9.026], [3.874, 5.089, 10.14], [1.154, 4.694, 10.78], [7.697, 0.242, 5.612], [10.13, 9.63, 11.427], [8.454, 5.959, 5.968], [6.742, 2.135, 9.735], [1.769, 3.284, 11.216], [4.326, 4.554, 11.602], [3.634, 6.554, 7.949], [2.22, 6.694, 5.785], [8.883, 8.631, 11.458], [1.938, 1.7, 6.7], [7.77, 4.581, 5.378], [6.352, 8.117, 5.872], [4.83, 7.526, 5.727], [7.542, 4.675, 9.647], [6.023, 0.749, 10.194], [8.372, 3.069, 11.554], [3.028, 2.708, 5.998], [8.895, 8.762, 8.678], [8.844, 5.414, 9.001], [8.655, 2.882, 6.895], [9.504, 2.019, 9.432], [4.561, 5.89, 12.516], [2.236, 2.292, 10.035], [2.67, 0.347, 18.049], [9.589, 2.086, 11.068], [7.491, 9.409, 8.255], [9.236, 10.458, 5.168], [0.541, 7.594, 7.686], [0.233, 9.297, 14.389], [6.641, 9.567, 5.14], [3.904, 3.24, 8.347], [10.012, 4.357, 8.717], [6.639, 9.946, 9.494], [6.643, 8.289, 7.454], [3.491, 6.568, 9.575], [7.085, 3.447, 10.623], [5.31, 8.392, 12.88], [7.672, 0.173, 7.246], [10.487, 7.734, 14.84], [0.144, 10.117, 7.453], [0.609, 8.67, 5.285], [5.844, 3.1, 6.584], [0.024, 8.908, 8.534], [0.727, 7.261, 6.085], [7.322, 1.73, 5.06], [0.678, 6.222, 10.766], [9.39, 0.558, 11.463], [1.952, 6.94, 10.017], [1.306, 0.767, 5.528], [0.179, 10.134, 5.823], [5.348, 7.178, 11.816], [0.671, 2.4, 7.501], [8.908, 5.642, 13.76], [3.73, 6.478, 6.352], [7.495, 7.1, 5.326], [4.47, 0.956, 9.82], [7.357, 3.101, 5.966], [7.037, 5.758, 15.81], [3.681, 5.969, 16.41], [7.524, 7.235, 23.427], [1.324, 3.691, 19.734], [2.81, 7.278, 18.416], [8.672, 1.985, 23.855], [7.859, 3.779, 18.067], [8.998, 3.736, 22.042], [7.649, 1.884, 19.729], [1.569, 9.606, 15.232], [3.421, 5.482, 23.852], [1.024, 3.732, 21.849], [0.985, 8.984, 23.808], [1.219, 0.3, 19.706], [9.127, 1.955, 18.366], [8.673, 8.983, 23.855], [6.537, 3.728, 19.773], [6.272, 3.737, 21.842], [3.893, 9.057, 18.621], [3.94, 2.043, 18.484], [1.31, 7.312, 19.79], [7.524, 3.735, 23.428], [3.427, 8.989, 23.851], [6.231, 8.986, 23.796], [4.863, 8.987, 22.322], [10.357, 1.936, 20.2], [10.115, 8.986, 22.333], [3.426, 1.986, 23.851], [4.588, 2.062, 16.492], [3.743, 3.735, 22.034], [7.781, 10.387, 17.897], [5.397, 7.313, 18.181], [2.396, 9.125, 19.988], [3.748, 7.236, 22.042], [2.401, 1.962, 19.954], [4.863, 1.987, 22.321], [7.527, 0.234, 23.428], [0.982, 1.987, 23.81], [10.115, 1.986, 22.334], [2.277, 3.734, 23.432], [6.55, 0.134, 19.736], [7.691, 8.98, 19.978], [8.996, 7.238, 22.037], [6.227, 5.486, 23.799], [2.277, 7.235, 23.432], [6.274, 7.234, 21.84], [1.026, 7.238, 21.848], [5.136, 5.504, 20.145], [3.747, 0.238, 22.035], [9.774, 5.736, 16.593], [3.724, 8.783, 16.536], [2.282, 0.235, 23.433], [8.205, 7.086, 18.468], [6.636, 7.156, 19.792], [10.395, 3.571, 18.287], [10.296, 0.254, 18.217], [5.144, 2.074, 20.161], [0.979, 5.49, 23.8], [4.195, 0.445, 13.761], [8.669, 5.488, 23.851], [4.86, 5.485, 22.324], [3.83, 5.458, 18.448], [6.231, 1.988, 23.795], [5.173, 8.926, 20.22], [10.393, 5.573, 20.09], [9.148, 5.302, 18.515], [10.362, 8.968, 20.205], [9.0, 0.235, 22.042], [1.025, 0.234, 21.852], [6.274, 0.234, 21.842], [9.141, 8.892, 18.487], [10.111, 5.488, 22.327], [2.368, 5.462, 19.93], [7.072, 0.931, 14.323], [0.176, 6.783, 12.169], [7.679, 5.346, 20.062], [9.52, 10.284, 14.877], [8.714, 6.681, 15.378], [5.399, 7.324, 15.979], [3.108, 3.598, 12.134], [8.621, 6.981, 12.37], [0.47, 2.528, 11.822], [6.192, 0.48, 11.764], [3.353, 0.298, 15.798], [2.755, 3.719, 18.207], [5.145, 0.194, 18.35], [5.309, 3.868, 18.165], [0.335, 7.707, 18.037], [6.131, 9.471, 15.364], [8.383, 8.471, 16.366], [6.466, 3.328, 16.293], [8.155, 1.8, 16.471], [1.822, 7.463, 16.331], [7.871, 10.414, 15.828], [5.809, 10.232, 13.468], [7.971, 7.951, 13.821]]}, "run_times": ["melt and quench of 2 cells with the learned potential PET-MAD, 64 runs (168 atoms): 2,312 to 5,656 s each on 4 vCPUs (AMD EPYC, Intel Xeon).", "r²SCAN relaxation in VASP, 128 runs (168 atoms): 1,260 to 5,704 s each on 16 vCPUs (AMD EPYC, Intel Xeon).", "HSE06 single point in VASP, 4 runs (168 atoms): 2,047 to 4,325 s each on 16 vCPUs (AMD EPYC)."]}